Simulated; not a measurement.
{"property": "core-level binding energies and their shifts (XPS)", "surface": "amorphous HfO₂ with 6.7 F per nm²", "species": "HCOOH (formic acid), after a reaction on the surface. It is split into CHO2 (bonded to the surface's Hf) and H (bonded to the surface's O). Within the adsorbate 1 O–H bond opened.", "structure_from": "r²SCAN+rVV10 in our DFT code relaxed it, after a search with a learned potential. That search was for the whole adsorbate and met this product on the way, so other products may lie lower, and the barrier to it wasn't calculated. In that functional it lies at -1.82 eV from the clean slab and the free adsorbate.", "slab": "The slab was cut from a glass that the learned potential PET-MAD-S 1.6 quenched from the melt, and that r²SCAN+rVV10 relaxed to zero stress. Its lower part is held, and carries three split water molecules. That potential placed the water, and annealed the slab, and r²SCAN+rVV10 then chose among several forms. The top's F atoms took the places of the hydroxyls from four split water molecules. Here its cell has 57 O, 28 Hf, 8 F, 8 H and C in all, on 1.19 nm², which makes 0.84 of the added species per nm². This is one patch of 1.2 nm² of one glass, whose sites differ from each other and from other patches'. The clean face is metastable, as a rearranged form of a slab of 97 atoms lies about 0.3 eV lower in r²SCAN+rVV10.", "definition": "A binding energy is the energy that takes one electron out of that atom's core shell, with the other electrons relaxed and the nuclei held, as in the main line of an X-ray photoelectron spectrum (XPS). It counts from the clean face's vacuum level, with the substrate's own lines held where they are on the clean face, as spectra are aligned in practice. A measured spectrum counts from the sample's Fermi level, and so lies several eV lower, so it's the distances between the lines here, the substrate's included, that compare with one. A shift is this line less the other, so that a positive one is a higher binding energy. Its initial-state part is the change in the depth of the shell's Kohn–Sham level without a hole, and its final-state part is the rest, which is negative where the hole is better screened. Satellites, multiplets and vibrations are left out.", "method": "Plane-wave PAW DFT in VASP 6.6.1, in r²SCAN, HSE06 and PBEsol, all on that one structure, with a cutoff of 450 eV, real-space projectors, Gaussian smearing of 0.05 eV, the Γ point, and the Coulomb kernel cut off across the vacuum. The PAW files are O, Hf_sv_GW, F, H and C. Each energy is the difference of two self-consistent total energies, with and without the hole (ΔSCF). The hole is spherical and has no spin, and the rest of the core is frozen. The runs have no spin. The electron leaves the slab. Our own classical correction turns the thin slab, with a hole in every cell, into a thick solid with one hole. It treats the hole as a charge in a layered dielectric (after Komsa and Pasquarello, Phys. Rev. Lett. 110, 095505, 2013), whose permittivity is the slab's own answer to a field in r²SCAN. With a hole the bands' fillings are held, with few or no empty bands, so VASP's warnings of too few bands and of their order are expected. The energy is minimised until a step gains under 3 meV, or for at most 16 steps (twice, if those still gain over 30), in PBEsol from the ground state's orbitals, and then in each other functional from the last one's. That aims at the state which grows out of the ground state, though where the hole pulls an empty level down, electrons can drift into it. Charges are Bader's, from critic2, and count the hole's own. They're only a rough guide to a shift, since a hole makes its atom's basin swell, and the border between two atoms of one element moves easily. So a species' gain of Bader electrons overstates what the hole draws from the slab, most of all where its atom is bonded to the surface. A bond here is a distance within about 0.4 Å of the sum of two covalent radii.", "scale": "The calculation gives only differences, so each functional is made to match one measured line of each element, which no shift depends on: O 1s at 539.9 eV in H2O gas (as given by Ozaki et al., 2016); C 1s at 290.84 eV in CH4 gas (as given by Wang and Chong, 2025); Hf 4f7/2 at 14.2 eV from the Fermi level in hafnium (as given by the X-Ray Data Booklet), with HSE06 made to match r²SCAN on HfCl4 gas instead. ", "known_errors": "Our lab check was on OH, water and small molecules on oxides, half of them on TiO₂. r²SCAN missed 14 measured shifts between two lines of one element in one sample by 0.30 eV on average, or 11% of their mean size (HSE06 by 0.31 eV and PBEsol by 0.29 eV), and by 1.1 at most, and had the right sign in 14 of the 14 of 0.2 eV or more. It missed 4 distances between lines of unlike elements by 0.34 eV on average, or 0.16% (HSE06 by 0.26 eV and PBEsol by 0.53 eV), and by 0.5 at most. That met our own marks. It had no case like this one, with such a species on this sort of substrate, so these values' errors may be larger. A transition metal's own line in a compound is less sure: r²SCAN missed 6 measured shifts of Ti, Cr, Fe and Co between gases by 0.45 eV on average, or 18% (HSE06 by 0.30 eV). The scale of Hf is set in a metallic crystal, and carries over to other materials less well. On such scales r²SCAN's binding energies of gases were off from measurements by -0.1 to +0.1 eV for Sn, -1.2 to -0.3 eV for Ti, -1.1 to -0.3 eV for Cr, +0.3 to +0.4 eV for Fe and +0.2 to +0.9 eV for Co (at most 0.3%), and no other element was tested. A distance between such a line and another element's has that error too, and shifts between like compounds should be surer. On the molecules by which we chose the PAW files, r²SCAN's shifts differed on average from those of all-electron PySCF, whose whole core relaxes, by 0.03 eV for O (2%; 8 molecules; 0.05 eV in the final-state part alone), 0.05 eV for C (1%; 10 molecules; 0.03 eV in the final-state part alone) and 0.04 eV for Hf (2%; 3 molecules; 0.25 eV in the final-state part alone). In tests on a few insulators and semiconductors, a line moved by 0.03 eV on average and 0.16 at most with the holes twice as far apart, at the same coverage (21 holes, in PBEsol); by 0.03 eV on average and 0.10 at most with a thicker slab (9 holes, in PBEsol); by 0.01 eV on average and 0.08 at most with a finer k-mesh (15 holes, in PBEsol); by 0.03 eV on average and 0.13 at most with a cutoff of 600 eV and exact projectors (9 holes, in r²SCAN). Between our thin slabs of one compound, the distance of the substrate's own lines from each other varies by up to about 0.4 eV (0.7 in SrTiO₃). No shift of a surface species from a free molecule was checked against measurements, and such a one also has the error of the face's vacuum level. The lines are for this coverage, and include the field of the species in the other cells. In three PBEsol tests outside metals, a quarter of the coverage moved a line by 0.14 to 0.37 eV, or 14 to 27% of the species' change to the vacuum level. A line also depends on its structure: bonds 0.02 Å shorter moved one molecule's Hf 4f by 0.22 eV.", "substrate": {"about": "Its own lines are of a hole on one atom near the clean slab's middle, which is only 7 Å under its outermost atoms, moved by their initial-state shifts to the mean of that element's atoms there.", "binding_energy_eV": {"Hf 4f7/2": {"r²SCAN": 21.88, "HSE06": 21.89, "PBEsol": 21.55}, "O 1s": {"r²SCAN": 535.63, "HSE06": 535.63, "PBEsol": 535.78}}, "standard_deviation_of_those_atoms'_levels_in_r²SCAN_eV": {"Hf": 0.26, "O": 0.31}, "electronic_permittivity_in_the_slab's_middle_in_r²SCAN": 4.3, "change_of_the_vacuum_level_from_the_clean_face's_in_r²SCAN_eV": -0.17}, "lines": [{"line": "O 1s", "atom": "O1", "which_is": "O in CHO2, bonded to C, and to Hf of the surface", "atoms_like_it_with_itself": 2, "bond_lengths_ang": {"C": [1.25], "surface Hf": [2.63]}, "height_over_the_clean_face's_outermost_heavy_atom_ang": -2.1, "binding_energy_eV": {"r²SCAN": 537.48, "HSE06": 537.43, "PBEsol": 537.5}, "shifts": [{"from": "the substrate's own line", "eV": {"r²SCAN": 1.85, "HSE06": 1.81, "PBEsol": 1.72}, "initial-state_part_in_r²SCAN_eV": 0.74, "final-state_part_in_r²SCAN_eV": 1.11}, {"from": "free HCOOH's O bonded to C", "eV": {"r²SCAN": -1.4, "HSE06": -1.44, "PBEsol": -1.46}, "initial-state_part_in_r²SCAN_eV": 0.67, "final-state_part_in_r²SCAN_eV": -2.07}], "in_r²SCAN": {"bader_charge_without_and_with_the_hole_e": [-1.26, -0.73], "species'_gain_of_bader_electrons_with_the_hole": 0.18, "range_of_the_like_atoms'_initial-state_shifts_from_this_one_eV": [0.0, 0.08], "correction_for_the_hole's_images_already_included_eV": 2.54}}, {"line": "C 1s", "atom": "C2", "which_is": "C in CHO2, bonded to H and 2 O", "atoms_like_it_with_itself": 1, "bond_lengths_ang": {"H": [1.1], "O": [1.25, 1.27]}, "height_over_the_clean_face's_outermost_heavy_atom_ang": -1.3, "doubt": "Its energy was slow to settle, probably as electrons drifted into a level that the hole pulls down. So every functional's value may include some or all of that transfer, and a measured line may be split, or lie higher. ", "binding_energy_eV": {"r²SCAN": 294.14, "HSE06": 294.41, "PBEsol": 293.91}, "shifts": [{"from": "free HCOOH's C bonded to H and 2 O", "eV": {"r²SCAN": -1.59, "HSE06": -1.5, "PBEsol": -1.68}, "initial-state_part_in_r²SCAN_eV": 0.48, "final-state_part_in_r²SCAN_eV": -2.07}], "in_r²SCAN": {"bader_charge_without_and_with_the_hole_e": [1.67, 0.51], "species'_gain_of_bader_electrons_with_the_hole": 0.26, "correction_for_the_hole's_images_already_included_eV": 2.56}}, {"line": "Hf 4f7/2", "atom": "Hf3", "which_is": "surface Hf bonded to 7 O, and to O of the species", "atoms_like_it_with_itself": 1, "bond_lengths_ang": {"O": "2.05 to 2.31", "species O": [2.63]}, "height_over_the_clean_face's_outermost_heavy_atom_ang": -4.6, "binding_energy_eV": {"r²SCAN": 21.73, "HSE06": 21.7, "PBEsol": 21.38}, "shifts": [{"from": "the substrate's own line", "eV": {"r²SCAN": -0.15, "HSE06": -0.18, "PBEsol": -0.17}, "initial-state_part_in_r²SCAN_eV": -0.16, "final-state_part_in_r²SCAN_eV": 0.01}], "in_r²SCAN": {"bader_charge_without_and_with_the_hole_e": [2.63, 2.78], "correction_for_the_hole's_images_already_included_eV": 2.25}}, {"line": "O 1s", "atom": "O4", "which_is": "surface O bonded to H and 3 Hf", "atoms_like_it_with_itself": 1, "bond_lengths_ang": {"H": [0.97], "Hf": [2.21, 2.31, 2.33]}, "height_over_the_clean_face's_outermost_heavy_atom_ang": -3.5, "binding_energy_eV": {"r²SCAN": 537.92, "HSE06": 537.94, "PBEsol": 537.9}, "shifts": [{"from": "the substrate's own line", "eV": {"r²SCAN": 2.29, "HSE06": 2.31, "PBEsol": 2.13}, "initial-state_part_in_r²SCAN_eV": 1.34, "final-state_part_in_r²SCAN_eV": 0.95}], "in_r²SCAN": {"bader_charge_without_and_with_the_hole_e": [-1.35, -0.88], "correction_for_the_hole's_images_already_included_eV": 2.34}}, {"line": "Hf 4f7/2", "atom": "Hf5", "which_is": "surface Hf bonded to 5 O and F, and to O of the species", "atoms_like_it_with_itself": 1, "bond_lengths_ang": {"O": [2.04, 2.04, 2.11, 2.16, 2.67], "F": [2.12], "species O": [2.15]}, "height_over_the_clean_face's_outermost_heavy_atom_ang": -3.3, "binding_energy_eV": {"r²SCAN": 22.53, "HSE06": 22.55, "PBEsol": 22.15}, "shifts": [{"from": "the substrate's own line", "eV": {"r²SCAN": 0.65, "HSE06": 0.67, "PBEsol": 0.6}, "initial-state_part_in_r²SCAN_eV": 0.52, "final-state_part_in_r²SCAN_eV": 0.13}], "in_r²SCAN": {"bader_charge_without_and_with_the_hole_e": [2.69, 2.83], "correction_for_the_hole's_images_already_included_eV": 2.32}}], "agreement_of_the_functionals": {"shifts_whose_sign_they_agree_on": 6, "shifts_whose_sign_they_disagree_on": 0, "their_mean_span": "0.11 eV, or 8% of the shifts' mean size"}, "clean_face's_top_atoms'_binding_energies_in_r²SCAN_eV": ["Hf bonded to 5 O and F, 3.2 Å deep: 22.53", "O bonded to 3 Hf, 2.7 Å deep: 535.73", "Hf bonded to 6 O and F, 3.5 Å deep: 22.35", "Hf bonded to 5 F and O, 1.8 Å deep: 23.44", "Hf bonded to 3 O and 4 F, 2.7 Å deep: 22.87", "Hf bonded to 4 O and 2 F, 3.4 Å deep: 22.77"], "structure": {"about": "In Å, with z along the outward normal. The atoms with lines are numbered, and the rest of the species and the slab's nearest atoms follow.", "cell_ang": [[11.045, 0.0, 0.0], [-0.301, 10.819, 0.0], [0.0, 0.0, 23.0]], "atoms": ["O1 0.00 0.00 0.00", "C2 -0.93 -0.10 0.82", "Hf3 0.09 -0.98 -2.44", "O4 1.99 -0.94 -1.31", "Hf5 -2.79 -1.68 -1.13", "O -2.04 -0.70 0.63", "H -0.80 0.36 1.82", "H 1.80 -1.02 -0.36", "O -3.57 -2.43 -2.85", "O -1.82 -0.26 -2.22", "O -0.60 -1.86 -4.21", "O -0.81 -2.42 -1.22", "F -4.45 -1.91 0.17", "O 0.47 1.11 -2.31", "O 1.49 -0.57 -4.02", "O -4.22 -0.10 -1.48", "O 1.20 -2.98 -2.71", "Hf 3.06 -2.93 -1.79", "Hf 2.37 1.35 -1.33", "F 3.75 -2.12 0.12", "F 3.27 0.52 0.40", "O -2.42 -4.30 -1.51", "O -6.84 0.68 -1.92", "O -6.19 -1.91 -1.96", "Hf 1.50 -2.64 -4.76", "Hf -5.99 -0.48 -0.55", "Hf 0.99 1.37 -4.54", "O 1.27 2.99 -0.60", "Hf -3.22 1.14 -2.86", "Hf -0.18 -4.30 -1.71", "O -0.84 0.75 -5.24"]}, "run_times": ["the ground state of a slab in VASP, in PBEsol and then r²SCAN and then HSE06, with its answer to a field (102 atoms): 2,481 s on 16 vCPUs (AMD EPYC).", "a core hole of a slab in VASP, in PBEsol and then r²SCAN and then HSE06, 5 runs (102 atoms): 1,083 to 1,893 s each on 16 vCPUs (AMD EPYC, Intel Xeon)."]}